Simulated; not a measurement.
{"formula": "Sn2P2S6", "space_group": "Pc", "property": "relaxed structure and ground state", "method": {"name": "r²SCANh", "program": "dft", "in_general": "The crystal is relaxed with density functional theory in a plane-wave PAW code, using r²SCANh, a hybrid of r²SCAN with a tenth of exact exchange, with spin. DFT starts from a learned potential's guess (PET-MAD or PET-OMat) where that lies near the starting structure, and from the starting structure too where the guess goes far. A few collinear magnetic orders are tried wherever a moment survives, and the relaxation keeps the starting symmetry unless such an order lowers it. All this is at 0 K, for perfectly ordered crystals, without zero-point energy, spin–orbit coupling, a Hubbard U or long-range dispersion forces. Here r²SCAN relaxes each crystal first and searches its magnetic orders. r²SCANh then relaxes it again on a coarser k-mesh, and its energy is corrected to the usual mesh by the change that r²SCAN shows between the two. That leaves an error of about 2 meV per atom in an insulator, and up to 20 in a metal. Where both functionals give a crystal no moments and a gap of over 0.15 eV, and r²SCAN shows that the coarser mesh displaces its structure, that is corrected in the same way."}, "notes": ["Its formula, as written here, counts as 2 formula units."], "values": {"volume_Å3_per_atom": 24.78, "density_g_per_cm3": 3.29, "formation_energy_eV_per_atom": -0.418, "band_gap_eV": 2.93, "least_direct_gap_eV": 2.99, "magnetic_order": "none"}, "structure": {"cell": {"a": 6.586, "b": 7.585, "c": 11.959, "beta": 123.93}, "sites": [["Sn", "2a", 0, 0.1036, 0], ["Sn", "2a", 0.4636, 0.3581, 0.5214], ["P", "2a", 0.0863, 0.3607, 0.6423], ["P", "2a", 0.3326, 0.1413, 0.7706], ["S", "2a", 0.1025, 0.0537, 0.2469], ["S", "2a", 0.32, 0.4539, 0.1546], ["S", "2a", 0.4966, 0.0676, 0.675], ["S", "2a", 0.5584, 0.2263, 0.9603], ["S", "2a", 0.8664, 0.2507, 0.4579], ["S", "2a", 0.9094, 0.4508, 0.725]], "relaxed_in": "r²SCANh", "starting_structure": "a measured one from the Crystallography Open Database", "before_relaxation": {"space_group": "Pc", "cell": {"a": 6.513, "b": 7.488, "c": 11.31, "beta": 124}, "sites": [["Sn", "2a", 0, 0.1144, 0], ["Sn", "2a", 0.4363, 0.3755, 0.5009], ["P", "2a", 0.0682, 0.3608, 0.6566], ["P", "2a", 0.322, 0.1447, 0.7904], ["S", "2a", 0.0979, 0.052, 0.278], ["S", "2a", 0.2975, 0.4483, 0.1672], ["S", "2a", 0.4813, 0.0633, 0.6877], ["S", "2a", 0.5606, 0.2437, 0.9879], ["S", "2a", 0.8361, 0.2511, 0.4628], ["S", "2a", 0.8992, 0.4462, 0.7518]]}}, "measured": ["Measured at an unlisted temperature: a = 6.513 Å, b = 7.488 Å, c = 11.310 Å and β = 124.00° (Zeitschrift für Naturforschung B 29, 312, 1974; COD 7222638). The relaxed volume is 8.4% larger. In the measured cell, the relaxed fractional coordinates put the farthest atom 0.36 Å from its measured place."], "notes_on_the_results": {"notes": ["Relaxed Sn₂P₂S₆ (its formula unit is taken as SnPS₃): space group Pc, 20 atoms in the primitive cell, 24.78 Å³ per atom, 3.29 g/cm³", "Neighbours: Sn1 has 5 S at 2.66 to 3.25 Å [1 more S at 3.43 Å]. Sn2 has 4 S (3 at 2.66 to 2.80 and 1 at 3.24 Å) [SnS₄, all to one side, with angles of 70 to 152°; 1 more S at 3.37 Å]. P1 and P2 have 3 S at 2.00 to 2.04 Å and 1 P at 2.23 Å. S1, S4 and S6 have 1 P at 2.00 to 2.02 Å and 1 Sn at 2.66 to 2.83 Å (P–S–Sn 88 to 97°). S2 and S5 have 1 P at 2.02 to 2.03 Å and 2 Sn (1 at 2.67 to 2.78 and 1 at 3.24 to 3.25 Å). S3 has 1 P at 2.04 Å and 2 Sn at 2.80 and 3.02 Å. The shortest Sn–P distance is 3.29 Å.", "The strongest bonds, judged by their lengths, form layers, and the shortest contact between those is Sn–S at 3.25 Å.", "DFT ends in this structure both from the starting structure and from a learned potential's guess. Those two relaxations were in r²SCAN, from whose result r²SCANh went on.", "Formation energy: −0.418 eV per atom, from grey Sn (space group Fd-3m), black P (space group Cmce; measured enthalpies usually start from red P or else from white P, which lies higher) and orthorhombic S₈ (space group Fddd).", "Magnetism: no moments.", "r²SCAN had relaxed the crystal to 24.68 Å³ per atom.", "Band gap (r²SCANh): 2.93 eV, indirect, from a point near k = (0.07, 0.29, −0.07) to a point near k = (0.5, 0.21, −1). The least direct gap is 2.99 eV, at the zone-boundary point k = (0.5, 0, −1). On this structure r²SCAN's gap is 2.41 eV, and its least direct gap is 2.46 eV. Here k is in the reciprocal axes of the conventional cell."]}, "run_times": {"this_calculation": ["r²SCAN single point, 3 runs (20 atoms): from 11 s (12 k-points) to 38 s (24 k-points, spin-polarised) on 4 vCPUs, summing to 81 s.", "r²SCAN single point (20 atoms, 80 k-points): 11 s on 16 vCPUs (AMD EPYC).", "r²SCAN relaxation, 3 runs (20 atoms): from 14 s (72 k-points, 2 steps) to 17 s (24 k-points, 9 steps) on 16 vCPUs (AMD EPYC), summing to 46 s.", "r²SCANh relaxation (20 atoms, 12 k-points, 9 steps): 82 s on 16 vCPUs (AMD EPYC).", "r²SCAN single point with band energies, 2 runs (20 atoms, 24 k-points): 18 s (bands at 74 k-points) and 20 s (bands at 35 k-points) on 16 vCPUs (AMD EPYC).", "r²SCAN single point with band energies (20 atoms, 24 k-points, bands at 9 k-points): 20 s on 4 vCPUs (Intel Xeon).", "r²SCANh single point with band energies (20 atoms, 24 k-points, bands at 6 k-points): 54 s on 32 vCPUs (Intel Xeon).", "Together these used 83 vCPU-minutes."]}}